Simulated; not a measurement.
{"formula": "V5Ni4Pt", "space_group": "P4/mmm", "property": "relaxed structure and formation energy", "method": {"name": "r²SCAN", "program": "dft", "known_error": "On magnetic metals in our tests, it missed measured formation enthalpies by 0.08 eV per atom and volumes by 2% on average. Its competing phases and elements may have used any of our builds. Put on one zero, their energies agreed within 0.13 meV per atom in nine of ten, but about one magnetic run in fifty ended in another state."}, "notes": ["A learned potential took the relaxation's first steps, and DFT finished it. No distortion of lower symmetry was looked for, except any that an order of spins or orbitals brings, so the crystal may be unstable against one.", "The values with spin–orbit coupling rest on a further run, with no atom moved and the spins started along c. All the others leave it out.", "The hull is built from a list of measured and predicted phases of these elements, in the same method. Most of those were relaxed by a learned potential and then loosely by DFT, which in a few left the potential's cell as it was.", "In our tests the cohesive energies of 22 transition metals missed by 0.4 eV per atom on average, and a compound carries its elements' errors in proportion.", "The states at the Fermi level are averaged over about 0.1 eV.", "A label such as V1 counts that element's sites, in the structure's order.", "The formation energy is relative to bcc V, ferromagnetic fcc Ni and fcc Pt.", "Our list of phases has no other structure of this formula, so none was compared.", "r²SCAN can give a metal moments that are too large, or that the real one lacks, and can choose the wrong order."], "structure": {"cell": {"a": 2.578, "c": 18.467}, "sites": [["V", "1a", 0, 0, 0], ["V", "2g", 0, 0, 0.1954], ["V", "2g", 0, 0, 0.3909], ["Ni", "2h", 0.5, 0.5, 0.0978], ["Ni", "2h", 0.5, 0.5, 0.2938], ["Pt", "1d", 0.5, 0.5, 0.5]], "relaxed_in": "r²SCAN", "before_relaxation": {"source": "a calculated one from the Alexandria database", "space_group": "P4/mmm", "cell": {"a": 2.582, "c": 18.718}, "sites": [["V", "1a", 0, 0, 0], ["V", "2g", 0, 0, 0.1955], ["V", "2g", 0, 0, 0.3912], ["Ni", "2h", 0.5, 0.5, 0.0979], ["Ni", "2h", 0.5, 0.5, 0.294], ["Pt", "1d", 0.5, 0.5, 0.5]]}}, "values": {"formation_energy_eV_per_atom": -0.238, "energy_above_hull_meV_per_atom": 94, "cohesive_energy_eV_per_atom": 5.0, "band_gap_eV": 0.0, "states_at_fermi_level_per_eV_per_atom": 0.8, "unenhanced_sommerfeld_coefficient_mJ_per_K2_per_mol_of_atoms": 1.88, "density_g_per_cm3": 9.26, "volume_Å3_per_atom": 12.28, "magnetic_order": "antiferromagnetic", "kind_of_order_is_decided_in_this_method": true, "net_moment_μB_per_formula_unit": 0.0, "formation_energy_with_spin_orbit_eV_per_atom": -0.238, "band_gap_with_spin_orbit_eV": 0.0, "states_at_fermi_level_with_spin_orbit_per_eV_per_atom": 0.8, "dimensions_of_bonding": 3, "is_polar": false, "nearest_neighbours_Å": {"V–Ni": 2.56, "Pt–Pt": 2.58}, "neighbours": {"V1": "8 Ni at 2.57 Å and 4 V at 2.58 Å [cuboctahedron]", "V2": "8 Ni (4 at 2.56 and 4 at 2.57 Å) and 4 V at 2.58 Å [cuboctahedron]", "V3": "4 Ni at 2.56 Å, 4 V at 2.58 Å and 4 Pt at 2.72 Å [cuboctahedron]", "Ni1": "8 V (4 at 2.56 and 4 at 2.57 Å) and 4 Ni at 2.58 Å [cuboctahedron]", "Ni2": "8 V (4 at 2.56 and 4 at 2.57 Å) and 4 Ni at 2.58 Å [cuboctahedron]", "Pt": "4 Pt at 2.58 Å and 8 V at 2.72 Å [cuboctahedron]"}, "shortest_distances_of_other_pairs_Å": {"Ni–Pt": 3.81}, "lowest_mixture_of_other_formulas": [{"formula": "VNi2", "space_group": "Immm", "share_of_atoms": 0.6, "formation_energy_eV_per_atom": -0.226, "structure_is_from": "the Materials Project"}, {"formula": "V3Pt", "space_group": "Pm-3n", "share_of_atoms": 0.4, "formation_energy_eV_per_atom": -0.492, "structure_is_from": "the Materials Project"}], "energy_above_that_mixture_meV_per_atom": 94}, "run_times": {"relaxation_and_ground_state": ["The learned potential PET-OMat, first guess at the structure, which DFT may not use (10 atoms): 15 s on 4 vCPUs (Intel Xeon).", "r²SCAN single point, 15 runs (10 atoms): from 11 s (484 k-points, light settings) to 2.7 min (484 k-points, spin-polarised, light settings) on 4 vCPUs (Intel Xeon), summing to 15 min.", "r²SCAN single point, 20 runs (20 atoms, spin-polarised): from 13 s to 92 s (both of those: 256 k-points, light settings) on 16 vCPUs, summing to 13 min.", "r²SCAN relaxation, 6 runs: from 11 s (10 atoms, 784 k-points, 4 steps) to 28 s (10 atoms, 288 k-points, spin-polarised, 6 steps) on 16 vCPUs, summing to 2.0 min.", "r²SCAN single point with band energies (20 atoms, 392 k-points, bands at 124 k-points, spin-polarised): 64 s on 16 vCPUs (AMD EPYC).", "r²SCAN single point with density of states (20 atoms, 98 k-points, 784-point k-mesh for the density of states, spin-polarised): 50 s on 16 vCPUs (Intel Xeon).", "r²SCAN+SOC single point with density of states (20 atoms, 98 k-points, 784-point k-mesh for the density of states): 2.7 min on 16 vCPUs (Intel Xeon).", "Together these used 6.4 vCPU-hours."]}}